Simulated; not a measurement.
{"formula": "CaAgO2", "space_group": "Pmma", "property": "electric field gradients and quadrupole couplings", "method": {"name": "r²SCAN", "program": "dft", "known_error": "In our tests on 74 crystals, 83 quadrupole couplings of various elements lay typically 10% from the measured ones, and within 25% four times in five, though small ones can be far off."}, "notes": ["The gradients are for atoms at rest. Vzz is the tensor's principal value of largest size. A coupling is the size of eQVzz/h, for the isotope's tabulated quadrupole moment Q (Stone, IAEA, INDC(NDS)-0833, 2021). A site's number counts its element's sites in the structure's order."], "caution": "Some of these results are doubtful; see the notes after them.", "values": {"sites": {"Ag": {"Vzz_1e21_V_per_m2": -6.8, "asymmetry": 0.15}, "Ca": {"Vzz_1e21_V_per_m2": -1.59, "asymmetry": 0.22, "isotope": "43Ca", "quadrupole_coupling_size_MHz": 1.57, "highest_NQR_line_MHz": 0.335}, "O1": {"Vzz_1e21_V_per_m2": 13.7, "asymmetry": 0.09, "Vzz_axis": "along b (towards a neighbouring Ag)", "isotope": "17O", "quadrupole_coupling_size_MHz": 8.45, "highest_NQR_line_MHz": 2.53}, "O2": {"Vzz_1e21_V_per_m2": -10.6, "asymmetry": 0.52, "Vzz_axis": "along b (towards a neighbouring Ca)", "isotope": "17O", "quadrupole_coupling_size_MHz": 6.58, "highest_NQR_line_MHz": 1.89}}}, "structure": {"cell": {"a": 6.863, "b": 4.54, "c": 3.414}, "sites": [["Ag", "2a", 0, 0, 0], ["Ca", "2f", 0.25, 0.5, 0.4976], ["O", "2b", 0, 0.5, 0], ["O", "2e", 0.25, 0, 0.3599]], "relaxed_in": "r²SCAN", "starting_structure": "a calculated one from the Alexandria database"}, "ground_state": {"method": "r²SCAN", "program": "dft", "energy_above_hull_meV_per_atom": 7, "magnetic_order": "none"}, "notes_on_the_results": {"notes": ["By Löwdin's projections, O1's p orbital along the axis of Vzz holds 1.47 electrons, and the two across it 1.77 each on average; O2's p orbital along the axis of Vzz holds 1.81 electrons, and the two across it 1.60 each on average. These counts move charge from anions to cations, so they compare only between sites with like neighbours, and to about 0.03 electron. In our tests such counts followed large changes of a gradient, but not always those of about 10%.", "At Ag and Ca, a coarser mesh of k-points may change the gradient by up to a quarter, or by 0.04 × 10²¹ V/m² where it is small.", "The remaining notes are on the crystal's structure and ground state.", "The crystal lies 7 meV per atom above another structure of this formula, one built by analogy with a form of SrAgO₂, in space group C2/m.", "By the formula's charges, there are holes on its Ag or its anions, which r²SCAN may spread too far. So the real crystal may have moments or a gap, as most other salts with such holes do in our calculations."]}, "run_times": {"this_property": ["r²SCAN single point with electric field gradients, 2 runs (8 atoms): 11 s (1,764 k-points) and 22 s (3,744 k-points) on 16 vCPUs.", "r²SCAN single point (8 atoms, 800 k-points): 22 s on 4 vCPUs (AMD EPYC).", "Together these used 10 vCPU-minutes."]}}